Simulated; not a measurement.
{"formula": "Hf2Au", "space_group": "I4/mmm", "property": "relaxed structure and ground state", "method": {"name": "vdW-DF-cx", "program": "VASP 6.6.1", "in_general": "The crystal is relaxed with density functional theory in VASP, a plane-wave PAW code, using vdW-DF-cx, a nonlocal van der Waals functional, with spin. DFT starts from a learned potential's guess (PET-MAD or PET-OMat) where that lies near the starting structure, and from the starting structure too where the guess goes far. A few collinear magnetic orders are tried wherever a moment survives, and the relaxation keeps the starting symmetry unless such an order lowers it. All this is at 0 K, for perfectly ordered crystals, without zero-point energy, spin–orbit coupling or a Hubbard U. VASP gives the energies, forces and stresses, and our own optimiser moves the atoms and the cell, with the stress corrected for the finite cutoff."}, "values": {"volume_Å3_per_atom": 19.83, "density_g_per_cm3": 15.46, "formation_energy_eV_per_atom": -0.457, "band_gap_eV": 0.0, "magnetic_order": "none"}, "structure": {"cell": {"a": 3.21, "c": 11.542}, "sites": [["Hf", "4e", 0, 0, 0.3379], ["Au", "2a", 0, 0, 0]], "relaxed_in": "vdW-DF-cx", "starting_structure": "a measured one from the Crystallography Open Database", "before_relaxation": {"space_group": "I4/mmm", "cell": {"a": 3.231, "c": 11.606}, "sites": [["Hf", "4e", 0, 0, 0.34], ["Au", "2a", 0, 0, 0]]}}, "measured": ["Measured at an unlisted temperature: a = 3.231 Å and c = 11.606 Å (Transactions of the Metallurgical Society of AIME 224, 195, 1962; COD 1510176). The relaxed volume is 1.8% smaller. In the measured cell, the relaxed fractional coordinates put every atom within 0.03 Å of its measured place."], "notes_on_the_results": {"notes": ["Relaxed Hf₂Au: space group I4/mmm, 3 atoms in the primitive cell, 19.83 Å³ per atom, 15.46 g/cm³", "Neighbours: Hf has 4 Au at 2.94 Å and 9 Hf (4 at 3.05, 4 at 3.21 and 1 at 3.74 Å). Au has 8 Hf at 2.94 Å and 4 Au at 3.21 Å [cuboctahedron].", "Formation energy: −0.457 eV per atom, from hcp Hf (space group P6_3/mmc) and fcc Au (space group Fm-3m).", "Magnetism: no moments. No lower state came from starting with parallel spins.", "Band gap (vdW-DF-cx): none, so it is a metal. The density of states at the Fermi level, averaged over about 0.1 eV, is 0.38 per eV per atom."]}, "run_times": {"this_calculation": ["VASP, vdW-DF-cx single point, 3 runs (3 atoms, light settings): from 19 s (400 k-points) to 34 s (400 k-points, spin-polarised) on 16 vCPUs, summing to 73 s.", "The learned potential PET-OMat, finite-difference Hessian to precondition DFT's relaxation, 2 runs (3 atoms): 10 s each on 4 vCPUs (Intel Xeon).", "VASP, vdW-DF-cx relaxation, 2 runs (3 atoms, 3 steps): 52 s (400 k-points) and 2.3 min (1,944 k-points) on 16 vCPUs (Intel Xeon).", "VASP, vdW-DF-cx single point with band energies (3 atoms, 800 k-points, bands at 172 k-points): 53 s on 16 vCPUs (Intel Xeon).", "Together these used 86 vCPU-minutes."]}}